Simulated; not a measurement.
{"formula": "Ac6WO12", "space_group": "R-3", "property": "band gap", "method": {"name": "HSE06, without phonons or spin–orbit coupling, but for the values that name the coupling", "program": "dft"}, "notes": ["HSE06's band edges were sought on its k-mesh, at points where the ground state's bands lie at or near their edges, and where its own levels pointed to a narrower gap. So a place that symmetry doesn't fix is usually taken from those bands, and is only rough.", "The change that spin–orbit coupling makes to the gap is from HSE06 made self-consistent with it.", "Coordinates of k are in the reciprocal axes of the conventional cell."], "structure": {"cell": {"a": 10.644, "c": 10.241}, "sites": [["Ac", "18f", 0.0494, 0.2557, 0.651], ["W", "3a", 0, 0, 0], ["O", "18f", 0.0391, 0.1699, 0.8961], ["O", "18f", 0.0401, 0.2287, 0.4061]], "relaxed_in": "r²SCAN", "starting_structure": "a calculated one from the Alexandria database"}, "values": {"band_gap_eV": 4.47, "gap_type": "indirect", "valence_top_at": "near k = (0.46, −0.41, 0.03)", "conduction_bottom_at": "near k = (0, 1, 0.15)", "least_direct_gap_eV": 4.51, "least_direct_gap_at": "zone-boundary point k = (0.5, 0.5, 0)", "band_gap_with_spin_orbit_eV": 4.29, "least_direct_gap_with_spin_orbit_eV": 4.33}, "ground_state": {"method": "r²SCAN", "program": "dft", "energy_above_hull_meV_per_atom": 11, "band_gap_eV": 3.47, "band_gap_with_spin_orbit_eV": 3.3, "magnetic_order": "none"}, "notes_on_the_results": {"on_the_method": {"known_error": "In our tests on 35 oxides of early transition metals to which it gave over 4 eV, HSE06's gap was always wider than the measured one, mostly an edge of absorption, by 1.0 eV on average."}}, "run_times": {"this_property": ["HSE06 single point with band energies, 2 runs (19 atoms, 3×3×3 k-mesh): 43 s (bands at 4 k-points) and 44 s (bands at 5 k-points) on 32 vCPUs (Intel Xeon).", "HSE06+SOC single point with band energies (19 atoms, 3×3×3 k-mesh, bands at 4 k-points): 52 min on 32 vCPUs (Intel Xeon).", "Together these used 28 vCPU-hours."]}}